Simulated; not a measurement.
{"formula": "Cs2MgHgI6", "space_group": "P1", "property": "electric field gradients and quadrupole couplings", "method": {"name": "r²SCAN+rVV10", "program": "dft", "known_error": "These runs use's own PAW data, which differ from the ground state's."}, "notes": ["The gradients are for atoms at rest. Vzz is the tensor's principal value of largest size. A coupling is the size of eQVzz/h, for the isotope's tabulated quadrupole moment Q (Stone, IAEA, INDC(NDS)-0833, 2021). A site's number counts its element's sites in the structure's order.", "Spin–orbit coupling is left out, which can move the gradients at and beside Hg and I. In our tests it moved some heavy elements' by next to nothing, and Bi's in Bi₂Se₃ by over half.", "We haven't compared a gradient at Hg with measurement, so the known error doesn't cover it.", "The remaining notes are on the crystal's structure and ground state.", "The gap of a halide in r²SCAN+rVV10 is typically 25 to 35% too narrow, by our tests.", "With spin–orbit coupling a gap in r²SCAN+rVV10 is usually too narrow, so it needn't be nearer the real one than the gap without."], "caution": "Some of these results are doubtful; see the notes after them.", "structure": {"cell": {"a": 7.602, "b": 7.636, "c": 8.016, "alpha": 85.08, "beta": 84.66, "gamma": 83.49}, "sites": [["Cs", "1a", 0, 0, 0], ["Cs", "1a", 0.3344, 0.65, 0.5041], ["Mg", "1a", 0.7058, 0.5057, -0.0026], ["Hg", "1a", 0.8617, 0.3936, 0.4952], ["I", "1a", 0.0642, 0.5039, 0.9612], ["I", "1a", 0.163, 0.1634, 0.5139], ["I", "1a", 0.5042, 0.8155, 0.022], ["I", "1a", 0.6032, 0.2922, 0.7728], ["I", "1a", 0.6334, 0.2692, 0.2688], ["I", "1a", 0.8318, 0.7566, 0.4699]], "relaxed_in": "r²SCAN+rVV10", "starting_structure": "a calculated one from the Alexandria database"}, "values": {"sites": {"Cs1": {"Vzz_1e21_V_per_m2": 3.85, "asymmetry": 0.85, "isotope": "133Cs", "quadrupole_coupling_size_MHz": 0.319, "highest_NQR_line_MHz": 0.063}, "Cs2": {"Vzz_1e21_V_per_m2": 3.43, "asymmetry": 0.5, "isotope": "133Cs", "quadrupole_coupling_size_MHz": 0.285, "highest_NQR_line_MHz": 0.059}, "Mg": {"Vzz_1e21_V_per_m2": 1.02, "asymmetry": 0.85, "isotope": "25Mg", "quadrupole_coupling_size_MHz": 4.9, "highest_NQR_line_MHz": 1.33}, "Hg": {"Vzz_1e21_V_per_m2": -19.6, "asymmetry": 0.89, "Vzz_axis": "at 25° to its shortest bond (to I)", "isotope": "201Hg", "quadrupole_coupling_size_MHz": 184, "highest_NQR_line_MHz": 103}, "I1": {"Vzz_1e21_V_per_m2": 20.0, "asymmetry": 0.15, "isotope": "127I", "quadrupole_coupling_size_MHz": 333, "highest_NQR_line_MHz": 99.3}, "I2": {"Vzz_1e21_V_per_m2": 57.9, "asymmetry": 0.03, "isotope": "127I", "quadrupole_coupling_size_MHz": 963, "highest_NQR_line_MHz": 289}, "I3": {"Vzz_1e21_V_per_m2": 22.1, "asymmetry": 0.08, "isotope": "127I", "quadrupole_coupling_size_MHz": 368, "highest_NQR_line_MHz": 110}, "I4": {"Vzz_1e21_V_per_m2": -22.1, "asymmetry": 0.73, "isotope": "127I", "quadrupole_coupling_size_MHz": 367, "highest_NQR_line_MHz": 102}, "I5": {"Vzz_1e21_V_per_m2": -23.2, "asymmetry": 0.98, "isotope": "127I", "quadrupole_coupling_size_MHz": 387, "highest_NQR_line_MHz": 103}, "I6": {"Vzz_1e21_V_per_m2": 57.3, "asymmetry": 0.09, "isotope": "127I", "quadrupole_coupling_size_MHz": 953, "highest_NQR_line_MHz": 285}}}, "ground_state": {"method": "r²SCAN+rVV10", "program": "dft", "energy_above_hull_meV_per_atom": 30, "magnetic_order": "none"}, "notes_on_the_results": {"notes": ["Where the asymmetry is near 1, Vzz's sign and axis say little."]}, "run_times": {"this_property": ["r²SCAN+rVV10 single point with electric field gradients (10 atoms, 96 k-points): 38 s on 4 vCPUs (AMD EPYC)."]}}